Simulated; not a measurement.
{"film": "amorphous In–Si oxide (In:Si = 14:1)", "defect": "one added H", "series": "Added H atoms in amorphous In–Si oxide (In:Si = 14:1), from site to site", "method": "Plane-wave PAW DFT in our DFT code, at the one k-point (¼, ¼, ¼) and at the film's own fixed lattice. r²SCAN found the structures, with the middle of a smooth cutoff at 330 eV in the searches and then at 540 eV. HSE06, DD-PBE0 and HISS are single points at those structures, at 510 eV. DD-PBE0 has 1/ε∞ = 0.252 of exact exchange, by the film's calculated ε∞, and HISS is a double range-separated hybrid. An even number of electrons was relaxed without spin, and then tested for a lower magnetic state in r²SCAN, but in the hybrids only at saddles with a narrow gap. \"HSE06, relaxed\" is no single point, but has each structure converged again in HSE06. At each charge DFT relaxed starting structures about the site, and for a full shell that stayed there a learned potential proposed more. The lowest form at the site was taken, which needn't be the lowest in the cell. Where hops were searched, it then settled, step by step, into any lower minimum that it reaches with its electrons kept, either over less than 0.2 eV or, if that minimum is no hop away, by a way no higher than its lowest hop. Values are for the settled form unless they say otherwise. H was searched throughout one sphere, of radius 3.5 Å about an O, so its forms lie at different places. At +1 it's a hydroxyl. At −1 it was searched as H⁻ on metal, and separately as a hydroxyl beside two electrons that metals trap within 4.2 Å of the H, and a level takes the lower of those in each method unless it says otherwise. That second search mostly began by drawing two metals together as the O between them made way, or by making room for a lone pair on any Sn, Sb or Ge. It had no learned potential, hops or settling, so how fast its form arises is unknown, and charge 0 wasn't started from it. A hop moves an O or H by over 1.5 Å to another site, or changes what an H is bonded to. It keeps any trapped electrons at every minimum and saddle on its way, and in r²SCAN has a barrier back of at least 0.15 eV. Its barrier is r²SCAN's highest saddle over the start, with no zero-point energy or correction for images. Where it has several, those within 0.1 eV of that one were tested too, and some lower ones, as where its prefactor is large. Its rate adds the waiting time over any of them that lengthens the wait by a quarter or more in some method. An untested one may still be the slowest. A rate is along that one way, and counts no time in any minimum but the start. A hop's end may fall further. A single hop may be undone, so these aren't the activation energies of diffusion. Climbing-image nudged elastic bands (NEBs) ran towards the likeliest neighbouring minima. A saddle was sought at each hump, and any that converged was relaxed down both sides, until saddles, or NEBs with no hump, joined the two ends, or a few rounds had run. The lowest hops found are given, with each sort of end in turn. Rates are from harmonic transition-state theory with quantum modes and no thermal expansion, times Skodje and Truhlar's tunnelling factor for a parabolic barrier. A prefactor is one saddle's rate divided by exp(−barrier/kT), so it includes the zero-point energy, which the barrier leaves out. Every method's rate has r²SCAN's prefactor, in which any other mode within 15 cm⁻¹ of zero counts as 15. The modes are the whole cell's, at the lower cutoff. Structures and charges are r²SCAN's. A metal counts as bonded to O and to H within 2.65 and 2.45 Å for In and 2.15 and 1.95 Å for Si. A bond to O is broken or made if it passes that by 0.15 Å on both sides. Coordinates are in Å from the O, the vacant site, the H or the middle of two H.", "film's_making": "The film is modelled by 6 cubic and periodic cells of 152 atoms, with no surface and no hydrogen of their own. They're fully oxidised (In at +3, Si at +4), so no cation dopes them, and they have no carriers. A learned potential cooled each from a melt, at 30 K/ps from 1,900 to 700 K, at no pressure. Its cations began mixed at random, and cells so small can't show whether they would separate. 1 more of this film's cells was dropped for beginning to crystallise. r²SCAN relaxed the cells to zero pressure, though a cube keeps a shear stress, mostly of 1 to 2 GPa, and aged them: it put a vacancy (neutral, and +2) or a proton at each O, or a hydride beside each metal atom, relaxed, undid that and relaxed again, and kept forms that were over 0.04 eV lower with no O–O or metal–metal bond. A wider search can still find lower ones. A sputtered or ALD film isn't made so, and its structure may differ.", "known_errors": "A random sample of defects was repeated, across some tens of amorphous oxides of In or Sn with various other cations. At the same structures, 55 r²SCAN barriers differed in VASP by 0.04 eV (root mean square; 5% of their mean). Against the RPA at the same structures, 227 barriers differed by 14% of their mean in r²SCAN, 8% in HSE06, 7% in DD-PBE0 and 18% in HISS (root mean squares). On average r²SCAN's were 7% lower, and HISS's 7% higher. The following tests are of the same methods in amorphous In–Ga–Zn oxides, and not in this film. At 34 sites r²SCAN's search was repeated with twice the effort and another seed. Of their 50 lowest barriers, 37 stayed within 0.05 eV. The rest moved by a median of 24%, and three several-fold, mostly as the defect began in another form. At the full cutoff and with opposite finite differences, 12 hops' r²SCAN prefactors moved by 0.08 of a decade (root mean square; 20%), but the harmonic approximation itself wasn't tested. Converged again in cells eight times as large, in r²SCAN at the lower cutoff, 61 barriers moved by 0.10 eV (root mean square; 12% of their mean), and most where the defect rearranges the film widely. Nine more had saddles whose filled level lay over r²SCAN's conduction edge or within 0.3 eV of it, and at least four of those ionised. Even with their electrons kept at the defect, the nine fell by 25% on average (17% in HSE06 at those structures), and two by over 75%. ", "lab_check": "Nothing that this method gives for defects in this film has been checked against measurements. Against six measured amorphous oxides with Sn or Mg, HSE06's gaps were on average 31% too narrow, and HISS's and DD-PBE0's 12 and 15% off (root mean squares). What follows is of the same method in oxides of In, Ga and Zn alone. We found no measurement of single hops in a film, or of H⁻'s, so only H⁺'s long-range diffusion was tested. For H⁺ in crystalline In₂O₃, HSE06's diffusivity at 450 °C was 6 times the measured one, within our bar of 30 times, but its activation energy was 44% (0.21 eV) too high, which misses our bar of 25%. In amorphous InGaZnO₄, HSE06's diffusivity (a geometric mean of eight cells) was off from four measured ones by a factor of 12 (from the logarithms' root mean square), within the bar of 30, being about 12 times too low at 100 °C and 19 times too high at 400. Its activation energy was 54% (0.44 eV) over the slope through those four, which misses the bar of 25%, and the other methods' were 46 to 68% over. The search was widened after the first comparison, in which HSE06 had a factor of 14 and 61%. The four are from one study, by way of a later paper's figure, of films rich in H whose ratio we took to be 1:1:1, and don't lie on one line: deuterium's slope up to 200 °C is 0.89 eV, and H's from 300 °C is 1.29. In crystalline ZnO, where we set no bar as measured slopes disagree, HSE06's diffusivity at 300 °C was about 85 times two measured ones, which traps may lower. Models of films' anneals and transistors' drift that were built on like calculations have missed their tests against measurements.", "cell": {"atoms": "In56 Si4 O92", "side_Å": 12.6, "film's_density_g/cm³": 6.66}, "site": "cell 2, site 110, an O that was chosen at random, apart from its cell's others", "charges": [{"charge": "+1", "start": {"hydrogen_is": "a hydroxyl", "hydrogen": [{"nearest_O_Å": 0.986, "next_O_Å": 1.82, "between_those_O_Å": 2.78, "nearest_O's_metals": "In at 2.22 Å (6 O), In at 2.28 Å (5 O), In at 2.44 Å (5 O)", "Bader_charge_e": 0.61}]}, "search": "19 relaxations at neighbouring places, 27 NEBs and 33 saddles, after pooling with another search in this cell", "hops": [{"hop": "the proton moves to another O", "saddles_on_the_way": 2, "H_moves_Å": [1.29], "film's_change": {"furthest_move": "O by 0.85 Å", "move_over_0.5_Å": "6 O and 3 In", "bonds_broken": "7 In–O", "bonds_made": "4 In–O"}, "saddle": {"its_unstable_mode_moves_most": "H", "hydrogen": [{"nearest_O_Å": 1.216, "next_O_Å": 1.25, "between_those_O_Å": 2.46, "nearest_O's_metals": "In at 2.16 Å (6 O), In at 2.17 Å (5 O), In at 2.33 Å (5 O)", "Bader_charge_e": 0.62}], "atoms_within_3.5_Å_of_the_moving_H_xyz": "H 0.00 0.00 0.00; O 0.80 -0.81 -0.43; O -0.96 0.74 0.30; In -1.47 0.75 -1.76; In 0.92 -2.02 1.37; O -1.39 -1.26 -1.97; O 1.44 -0.27 2.37; O 1.35 2.50 -0.46; In -0.87 2.22 1.72; In 0.29 -2.28 -2.16; In 2.86 -0.92 -1.04; O 0.16 1.71 -2.70; Si 1.56 2.10 -2.05; O -0.88 -3.03 1.23", "imaginary_wavenumber_cm⁻¹": 979}, "end": {"hydrogen_is": "a hydroxyl", "hydrogen": [{"nearest_O_Å": 0.989, "next_O_Å": 1.86, "between_those_O_Å": 2.78, "nearest_O's_metals": "In at 2.10 Å (5 O), In at 2.20 Å (6 O)", "Bader_charge_e": 0.62}]}, "end_over_the_start_eV": {"r²SCAN": 0.51, "HSE06": 0.46, "DD-PBE0": 0.47, "HISS": 0.43, "HSE06, relaxed": 0.46}, "barrier_eV": {"r²SCAN": 0.73, "HSE06": 0.71, "DD-PBE0": 0.72, "HISS": 0.74, "HSE06, relaxed": 0.7}, "barrier's_range_across_methods": {"eV": 0.04, "percent_of_their_mean": 5}, "zero-point_change_eV": -0.12, "rates": {"100 °C": {"prefactor_THz": 470.0, "log10_of_the_rate_per_second": {"r²SCAN": 4.8, "HSE06": 5.1, "DD-PBE0": 5.0, "HISS": 4.7, "HSE06, relaxed": 5.2}, "range_in_decades": 0.5, "H's_rate_over_D's": 4.6}, "250 °C": {"prefactor_THz": 140.0, "log10_of_the_rate_per_second": {"r²SCAN": 7.1, "HSE06": 7.3, "DD-PBE0": 7.2, "HISS": 7.0, "HSE06, relaxed": 7.4}, "range_in_decades": 0.4, "H's_rate_over_D's": 3.0}, "400 °C": {"prefactor_THz": 74.0, "log10_of_the_rate_per_second": {"r²SCAN": 8.4, "HSE06": 8.5, "DD-PBE0": 8.5, "HISS": 8.3, "HSE06, relaxed": 8.6}, "range_in_decades": 0.3, "H's_rate_over_D's": 2.4}}}, {"hop": "the proton moves to another O", "saddles_on_the_way": 2, "H_moves_Å": [2.74], "film's_change": {"furthest_move": "O by 0.83 Å", "move_over_0.5_Å": "5 O and 3 In", "bonds_broken": "4 In–O", "bonds_made": "3 In–O"}, "saddle": {"its_unstable_mode_moves_most": "H", "hydrogen": [{"nearest_O_Å": 1.086, "next_O_Å": 1.35, "between_those_O_Å": 2.33, "nearest_O's_metals": "In at 2.09 Å (5 O), In at 2.12 Å (5 O), In at 2.14 Å (6 O)", "Bader_charge_e": 0.63}], "atoms_within_3.5_Å_of_the_moving_H_xyz": "H 0.00 0.00 0.00; O -0.74 -0.11 -0.79; O 1.32 -0.04 0.30; In 0.84 -1.36 -1.46; In -1.03 1.95 -0.90; O -1.37 2.15 1.15; In 1.47 -1.06 2.15; O -0.37 -2.03 2.03; In -2.72 -0.91 -0.99; O -3.04 -0.31 1.07; O 0.65 2.69 -1.88; O -1.91 -2.74 -0.48; In 3.38 0.03 -0.27", "imaginary_wavenumber_cm⁻¹": 402}, "end": {"hydrogen_is": "a hydroxyl", "hydrogen": [{"nearest_O_Å": 0.984, "next_O_Å": 2.03, "between_those_O_Å": 2.94, "nearest_O's_metals": "In at 2.13 Å (6 O), In at 2.14 Å (5 O), In at 2.15 Å (5 O)", "Bader_charge_e": 0.62}]}, "end_over_the_start_eV": {"r²SCAN": 0.58, "HSE06": 0.6, "DD-PBE0": 0.6, "HISS": 0.63, "HSE06, relaxed": 0.58}, "barrier_eV": {"r²SCAN": 0.81, "HSE06": 0.77, "DD-PBE0": 0.77, "HISS": 0.75, "HSE06, relaxed": 0.76}, "barrier's_range_across_methods": {"eV": 0.06, "percent_of_their_mean": 8}, "zero-point_change_eV": -0.08, "rates": {"100 °C": {"prefactor_THz": 91.0, "log10_of_the_rate_per_second": {"r²SCAN": 3.0, "HSE06": 3.6, "DD-PBE0": 3.5, "HISS": 3.8, "HSE06, relaxed": 3.7}, "range_in_decades": 0.8, "H's_rate_over_D's": 2.6}, "250 °C": {"prefactor_THz": 47.0, "log10_of_the_rate_per_second": {"r²SCAN": 5.9, "HSE06": 6.3, "DD-PBE0": 6.2, "HISS": 6.4, "HSE06, relaxed": 6.3}, "range_in_decades": 0.6, "H's_rate_over_D's": 2.0}, "400 °C": {"prefactor_THz": 33.0, "log10_of_the_rate_per_second": {"r²SCAN": 7.4, "HSE06": 7.8, "DD-PBE0": 7.7, "HISS": 7.9, "HSE06, relaxed": 7.8}, "range_in_decades": 0.4, "H's_rate_over_D's": 1.8}}}, {"hop": "the proton moves to another O", "saddles_on_the_way": 3, "H_moves_Å": [1.71], "film's_change": {"furthest_move": "O by 0.80 Å", "move_over_0.5_Å": "1 O and 1 In", "bonds_broken": "1 In–O", "bonds_made": "1 In–O"}, "saddle": {"its_unstable_mode_moves_most": "H", "hydrogen": [{"nearest_O_Å": 1.184, "next_O_Å": 1.26, "between_those_O_Å": 2.41, "nearest_O's_metals": "In at 2.11 Å (5 O), In at 2.17 Å (6 O), In at 2.29 Å (6 O)", "Bader_charge_e": 0.61}], "atoms_within_3.5_Å_of_the_moving_H_xyz": "H 0.00 0.00 0.00; O -0.71 -0.35 0.88; O 1.07 0.27 -0.62; In 1.34 0.14 1.78; In -1.33 -2.13 -0.09; O -1.47 -0.85 -1.92; In 0.82 2.38 -0.61; In 0.65 -1.00 -2.51; O 1.43 2.28 1.39; O 0.33 -2.80 -1.31; O 2.11 -1.79 1.45; O -0.95 2.39 -1.86; In -1.82 0.03 2.70; O 0.05 0.89 3.32", "imaginary_wavenumber_cm⁻¹": 923}, "end": {"hydrogen_is": "a hydroxyl", "hydrogen": [{"nearest_O_Å": 0.996, "next_O_Å": 1.65, "between_those_O_Å": 2.59, "nearest_O's_metals": "In at 2.15 Å (6 O), In at 2.32 Å (6 O), In at 2.54 Å (6 O), In at 2.59 Å (6 O)", "Bader_charge_e": 0.61}]}, "end_over_the_start_eV": {"r²SCAN": 0.66, "HSE06": 0.63, "DD-PBE0": 0.63, "HISS": 0.6, "HSE06, relaxed": 0.62}, "barrier_eV": {"r²SCAN": 0.87, "HSE06": 0.88, "DD-PBE0": 0.89, "HISS": 0.92, "HSE06, relaxed": 0.87}, "barrier's_range_across_methods": {"eV": 0.05, "percent_of_their_mean": 6}, "zero-point_change_eV": -0.13, "rates": {"100 °C": {"prefactor_THz": 720.0, "log10_of_the_rate_per_second": {"r²SCAN": 3.1, "HSE06": 3.0, "DD-PBE0": 2.9, "HISS": 2.5, "HSE06, relaxed": 3.1}, "range_in_decades": 0.7, "H's_rate_over_D's": 4.3}, "250 °C": {"prefactor_THz": 220.0, "log10_of_the_rate_per_second": {"r²SCAN": 6.0, "HSE06": 5.9, "DD-PBE0": 5.8, "HISS": 5.5, "HSE06, relaxed": 5.9}, "range_in_decades": 0.5, "H's_rate_over_D's": 2.8}, "400 °C": {"prefactor_THz": 120.0, "log10_of_the_rate_per_second": {"r²SCAN": 7.6, "HSE06": 7.5, "DD-PBE0": 7.5, "HISS": 7.2, "HSE06, relaxed": 7.6}, "range_in_decades": 0.4, "H's_rate_over_D's": 2.3}}}, {"hop": "the proton moves to another O", "saddles_on_the_way": 3, "H_moves_Å": [2.93], "film's_change": {"furthest_move": "In by 0.70 Å", "move_over_0.5_Å": "1 In and 2 O", "bonds_broken": "1 In–O", "bonds_made": "1 In–O"}, "saddle": {"its_unstable_mode_moves_most": "H", "hydrogen": [{"nearest_O_Å": 1.169, "next_O_Å": 1.34, "between_those_O_Å": 2.49, "nearest_O's_metals": "In at 2.13 Å (6 O), In at 2.18 Å (5 O), In at 2.26 Å (6 O)", "Bader_charge_e": 0.59}], "atoms_within_3.5_Å_of_the_moving_H_xyz": "H 0.00 0.00 0.00; O 0.16 -1.14 0.19; O -0.13 1.33 0.10; In -0.80 -0.95 2.08; In 2.32 -0.88 0.80; In 1.80 1.30 -1.44; In -2.32 1.29 -0.06; O 1.14 -0.09 2.54; O 2.40 -0.72 -1.45; O 2.56 1.27 0.54; O 0.05 1.38 -2.70; O -2.26 0.67 1.95; In 1.15 2.25 1.78; In -0.29 -3.01 -0.84; O -0.40 -1.83 -2.68; O -2.97 -0.11 -1.42", "imaginary_wavenumber_cm⁻¹": 971}, "end": {"hydrogen_is": "a hydroxyl", "hydrogen": [{"nearest_O_Å": 0.973, "next_O_Å": 2.39, "between_those_O_Å": 3.32, "nearest_O's_metals": "In at 2.28 Å (6 O), In at 2.38 Å (6 O)", "Bader_charge_e": 0.55}]}, "end_over_the_start_eV": {"r²SCAN": 0.47, "HSE06": 0.55, "DD-PBE0": 0.56, "HISS": 0.66, "HSE06, relaxed": 0.56}, "barrier_eV": {"r²SCAN": 1.04, "HSE06": 1.2, "DD-PBE0": 1.2, "HISS": 1.41, "HSE06, relaxed": 1.2}, "barrier's_range_across_methods": {"eV": 0.36, "percent_of_their_mean": 30}, "zero-point_change_eV": -0.16, "rates": {"100 °C": {"prefactor_THz": 3200.0, "log10_of_the_rate_per_second": {"r²SCAN": 1.4, "HSE06": -0.6, "DD-PBE0": -0.7, "HISS": -3.5, "HSE06, relaxed": -0.6}, "range_in_decades": 4.9, "H's_rate_over_D's": 4.8}, "250 °C": {"prefactor_THz": 760.0, "log10_of_the_rate_per_second": {"r²SCAN": 4.8, "HSE06": 3.4, "DD-PBE0": 3.3, "HISS": 1.3, "HSE06, relaxed": 3.4}, "range_in_decades": 3.5, "H's_rate_over_D's": 2.9}, "400 °C": {"prefactor_THz": 380.0, "log10_of_the_rate_per_second": {"r²SCAN": 6.8, "HSE06": 5.6, "DD-PBE0": 5.6, "HISS": 4.1, "HSE06, relaxed": 5.6}, "range_in_decades": 2.7, "H's_rate_over_D's": 2.3}}}]}, {"charge": "−1", "start": {"hydrogen_is": "H on metal", "hydrogen": [{"nearest_O_Å": 2.448, "its_metals": "In at 1.78 Å (4 O), In at 2.27 Å (5 O)", "Bader_charge_e": -0.41}]}, "search": "22 relaxations at neighbouring places, 13 NEBs and 16 saddles", "ionising": "It can give electrons to the conduction band, as it becomes a hydroxyl. In r²SCAN the lowest such way found has its top 0.41 eV over the start. That is only an upper bound, and has no rate, since the band lies well over its true edge at this k-point.", "hops": "None with a converged saddle and its electrons trapped all the way was found within about 2.5 eV, which doesn't show that there is none."}], "note_on_the_runs": "A run of rough relaxations has up to four, with the time of all and the steps of the longest.", "run_times": ["rough r²SCAN relaxations of a search, in our DFT code, 11 runs (153 atoms): 337 to 2,386 s each on 4 vCPUs (AMD EPYC, Intel Xeon).", "rough r²SCAN bands, with their saddles and descents, in our DFT code, 40 runs (153 atoms): 133 to 8,709 s each on 4 vCPUs (AMD EPYC, Intel Xeon).", "r²SCAN saddle search and single point, in our DFT code, 6 runs (153 atoms): 197 to 583 s each on 8 vCPUs (AMD EPYC, Intel Xeon).", "a rough r²SCAN saddle and its descents, in our DFT code (153 atoms): 906 s on 4 vCPUs (Intel Xeon).", "single points in HSE06, DD-PBE0, HISS, with the search for lower states, in our DFT code, 5 runs (153 atoms): 37 to 41 s each on one H100.", "HSE06 saddle search and single point, in our DFT code, 3 runs (153 atoms): 27 to 34 s each on one H100.", "r²SCAN relaxation and single point, in our DFT code, 4 runs (153 atoms): 210 to 286 s each on 8 vCPUs (AMD EPYC, AMD EPYC 9755, Intel Xeon).", "HSE06 relaxation and single point, in our DFT code, 2 runs (153 atoms): 21 s each on one H100.", "the whole cell's rough r²SCAN force constants, by finite differences, in our DFT code, 5 runs (153 atoms): 141 to 169 s each on one H100.", "single points in HSE06, DD-PBE0, HISS, with the search for lower states, in our DFT code, 3 runs (153 atoms): 562 to 2,877 s each on 16 vCPUs (AMD EPYC, Intel Xeon).", "HSE06 relaxation and single point, in our DFT code, 2 runs (153 atoms): 432 to 693 s each on 16 vCPUs (AMD EPYC, Intel Xeon).", "HSE06 saddle search and single point, in our DFT code (153 atoms): 957 s on 16 vCPUs (AMD EPYC)."]}